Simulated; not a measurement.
{"formula": "Cs3Sc3NpSe8", "space_group": "R-3m", "property": "a calculation that gave no result", "of": {"calculation": "an absorption spectrum", "settings": {"gap": "HSE06", "wavelength": 589, "thickness": 500}}, "method": {"name": "an absorption spectrum, for the crystal as relaxed in r²SCAN+rVV10", "program": "dft"}, "notes": ["The remaining notes are on the crystal's structure and ground state.", "A partly filled 5f shell has several states in r²SCAN, and a calculation can end in one that is up to 0.1 eV per atom above the lowest, with another gap and another ranking of the magnetic orders.", "The ground state's moments on neptunium are the spins alone, without the orbital moments that spin–orbit coupling brings. The real moments on neptunium, and their order, may be quite different, or they may vanish.", "With moments on an open 5f shell, the gap in r²SCAN+rVV10 was typically one to two thirds of HSE06's in our tests, both without spin–orbit coupling, which may narrow them.", "With spin–orbit coupling a gap in r²SCAN+rVV10 is usually too narrow, so it needn't be nearer the real one than the gap without.", "r²SCAN+rVV10 can choose the wrong magnetic order, or give one to a crystal that really has none."], "caution": "The crystal's structure or ground state is in some doubt; see the notes after the results.", "structure": {"cell": {"a": 7.997, "c": 25.132}, "sites": [["Cs", "9d", 0.5, 0, 0.5], ["Sc", "9e", 0.5, 0, 0], ["Np", "3a", 0, 0, 0], ["Se", "6c", 0, 0, 0.2747], ["Se", "18h", 0.1613, 0.8387, 0.6063]], "relaxed_in": "r²SCAN+rVV10", "starting_structure": "a calculated one from the Alexandria database"}, "ground_state": {"method": "r²SCAN+rVV10", "program": "dft", "energy_above_hull_meV_per_atom": 2, "magnetic_order": "antiferromagnetic", "kind_of_order_is_decided_in_this_method": false}, "notes_on_the_results": {"notes": ["The electrons settled in another state when the spectrum was calculated.", "The remaining notes are on the crystal's structure and ground state.", "The magnetic order is undecided, since the states that were compared may fill their orbitals differently.", "The ground state's band edges weren't searched for again with spin–orbit coupling, so its gap with that may be too wide."]}, "run_times": {"this_calculation": ["r²SCAN+rVV10 single point with independent-particle optics (30 atoms, 50 k-points, 1 k-point for the optics, 111 empty bands, spin-polarised): 3.5 min on 16 vCPUs (Intel Xeon)."]}}